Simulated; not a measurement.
{"formula": "Sr6Al2Bi", "space_group": "Immm", "property": "electric field gradients and quadrupole couplings", "method": {"name": "r²SCAN", "program": "dft", "known_error": "In our tests on 74 crystals, none a known magnet or with a U, 83 quadrupole couplings lay typically 10% from the measured ones, but small ones can be far off, and in four salts with nearly degenerate d orbitals Fe's Mössbauer splittings were mostly 1.6 to 3 times too large."}, "notes": ["The gradients are for atoms at rest. Vzz is the tensor's principal value of largest size. A coupling is the size of eQVzz/h, for the isotope's tabulated quadrupole moment Q (Stone, IAEA, INDC(NDS)-0833, 2021, and for Bi arXiv:2503.19488). A site's number counts its element's sites in the structure's order. The gradients are calculated with harder PAW data than usual, which can change the gradients at elements other than Bi by about a tenth.", "Spin–orbit coupling is left out, which can move the gradients at and beside Bi. In our tests it moved some heavy elements' by next to nothing, and Bi's in Bi₂Se₃ by over half.", "The gradients are those of the magnetic state, whose order, uneven filling of the orbitals or slight distortion can give a site a gradient or an asymmetry that the structure's symmetry forbids. Where it makes a site's atoms differ, the largest is given. An NQR line leaves out the hyperfine field of that order, which would split it."], "caution": "The crystal's structure or ground state is in some doubt; see the notes after the results.", "structure": {"cell": {"a": 10.646, "b": 11.233, "c": 11.963}, "sites": [["Sr", "8l", 0, 0.2929, 0.2339], ["Sr", "8m", 0.2006, 0, 0.1694], ["Sr", "8n", 0.2705, 0.3184, 0], ["Al", "4g", 0, 0.1296, 0], ["Al", "4i", 0, 0, 0.3911], ["Bi", "2b", 0, 0.5, 0.5], ["Bi", "2d", 0.5, 0, 0.5]], "relaxed_in": "r²SCAN", "starting_structure": "a calculated one from the Alexandria database"}, "values": {"sites": {"Sr1": {"Vzz_1e21_V_per_m2": 3.68, "asymmetry": 0.31, "isotope": "87Sr", "quadrupole_coupling_size_MHz": 27.1, "highest_NQR_line_MHz": 4.48}, "Sr2": {"Vzz_1e21_V_per_m2": -2.1, "asymmetry": 0.19, "isotope": "87Sr", "quadrupole_coupling_size_MHz": 15.5, "highest_NQR_line_MHz": 2.57}, "Sr3": {"Vzz_1e21_V_per_m2": -7.94, "asymmetry": 0.08, "isotope": "87Sr", "quadrupole_coupling_size_MHz": 58.6, "highest_NQR_line_MHz": 9.76}, "Al1": {"Vzz_1e21_V_per_m2": 1.5, "asymmetry": 0.51, "isotope": "27Al", "quadrupole_coupling_size_MHz": 5.3, "highest_NQR_line_MHz": 1.52}, "Al2": {"Vzz_1e21_V_per_m2": -2.55, "asymmetry": 0.33, "isotope": "27Al", "quadrupole_coupling_size_MHz": 9.06, "highest_NQR_line_MHz": 2.66}, "Bi1": {"Vzz_1e21_V_per_m2": -14.9, "asymmetry": 0.67, "Vzz_axis": "along a", "isotope": "209Bi", "quadrupole_coupling_size_MHz": 152, "highest_NQR_line_MHz": 24.4}, "Bi2": {"Vzz_1e21_V_per_m2": 25.7, "asymmetry": 0.69, "Vzz_axis": "along c", "isotope": "209Bi", "quadrupole_coupling_size_MHz": 262, "highest_NQR_line_MHz": 42.0}}}, "ground_state": {"method": "r²SCAN", "program": "dft", "energy_above_hull_meV_per_atom": 90, "magnetic_order": "ferromagnetic"}, "notes_on_the_results": {"notes": ["By Löwdin's projections, Bi1's p orbital along the axis of Vzz holds 1.33 electrons, and the two across it 1.30 each on average; Bi2's p orbital along the axis of Vzz holds 1.26 electrons, and the two across it 1.31 each on average. These counts move charge from anions to cations, so they compare only between sites with like neighbours, and to about 0.03 electron. In our tests an imbalance of under 0.2 electron followed the gradient poorly.", "At Sr1, Sr2, Sr3, Al1 and Al2, a coarser mesh of k-points may change the gradient by up to a quarter, or by 0.04 × 10²¹ V/m² where it is small.", "The remaining notes are on the crystal's structure and ground state.", "DFT often gives a metal weak moments that the real one lacks, so this one's may not be real."]}, "run_times": {"this_property": ["r²SCAN single point with electric field gradients, 2 runs (18 atoms, spin-polarised, 800 eV cutoff): 6.5 min (5×5×5 k-mesh) and 7.5 min (288 k-points) on 16 vCPUs (Intel Xeon).", "r²SCAN single point (18 atoms, 5×5×5 k-mesh, spin-polarised): 2.0 min on 16 vCPUs (Intel Xeon).", "Together these used 4.3 vCPU-hours."]}}